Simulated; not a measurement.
{"formula": "K5BrCl4", "space_group": "R-3m", "property": "relaxed structure and formation energy", "method": {"name": "r²SCAN+rVV10", "program": "dft"}, "notes": ["A learned potential took the relaxation's first steps, and DFT finished it. No distortion of lower symmetry was looked for, except any that an order of spins or orbitals brings, so the crystal may be unstable against one.", "The hull is built from a list of measured and predicted phases of these elements, in the same method. Most of those were relaxed by a learned potential and then loosely by DFT, which in a few left the potential's cell as it was.", "A label such as K1 counts that element's sites, in the structure's order.", "The formation energy is relative to bcc K, solid Br₂ and Cl₂ molecules.", "Our list of phases has no other structure of this formula, so none was compared.", "The relaxed crystal is itself among the listed phases, one from the Materials Project.", "The gap of a halide in r²SCAN+rVV10 is typically 25 to 35% too narrow, by our tests."], "structure": {"cell": {"a": 4.45, "c": 54.54}, "sites": [["K", "3a", 0, 0, 0], ["K", "6c", 0, 0, 0.2027], ["K", "6c", 0, 0, 0.3986], ["Br", "3b", 0, 0, 0.5], ["Cl", "6c", 0, 0, 0.098], ["Cl", "6c", 0, 0, 0.3007]], "relaxed_in": "r²SCAN+rVV10", "before_relaxation": {"source": "a calculated one from the Materials Project", "space_group": "R-3m", "cell": {"a": 4.566, "c": 56.001}, "sites": [["K", "3a", 0, 0, 0], ["K", "6c", 0, 0, 0.2018], ["K", "6c", 0, 0, 0.3999], ["Br", "3b", 0, 0, 0.5], ["Cl", "6c", 0, 0, 0.0995], ["Cl", "6c", 0, 0, 0.3]]}}, "values": {"formation_energy_eV_per_atom": -2.225, "energy_above_hull_meV_per_atom": 2, "cohesive_energy_eV_per_atom": 3.36, "band_gap_eV": 5.21, "gap_is_direct": true, "least_direct_gap_eV": 5.21, "density_g_per_cm3": 2.22, "volume_Å3_per_atom": 31.17, "magnetic_order": "none", "dimensions_of_bonding": 3, "is_polar": false, "nearest_neighbours_Å": {"K–Cl": 3.13, "K–Br": 3.23}, "neighbours": {"K1": "6 Cl at 3.13 Å [KCl₆ octahedron]", "K2": "3 Cl at 3.13 Å and 3 Br at 3.23 Å [KCl₃Br₃ octahedron]", "K3": "6 Cl at 3.13 Å [KCl₆ octahedron]", "Br": "6 K at 3.23 Å", "Cl1": "6 K at 3.13 Å", "Cl2": "6 K at 3.13 Å"}, "lowest_mixture_of_other_formulas": [{"formula": "KCl", "space_group": "Fm-3m", "share_of_atoms": 0.8, "formation_energy_eV_per_atom": -2.288, "structure_is_from": "the Materials Project"}, {"formula": "KBr", "space_group": "Fm-3m", "share_of_atoms": 0.2, "formation_energy_eV_per_atom": -1.979, "structure_is_from": "the Materials Project"}], "energy_above_that_mixture_meV_per_atom": 2}, "notes_on_the_results": {"notes": ["No moments survive from a start with parallel spins.", "The band gap is direct, at Γ."], "on_the_method": {"known_error": "On compounds with a large volume per atom in our tests, it missed measured formation enthalpies by 0.06 eV per atom and volumes by 1.7% on average. Its competing phases and elements may have used any of our builds. Put on one zero, their energies agreed within 0.13 meV per atom in nine of ten, but about one magnetic run in fifty ended in another state."}}, "run_times": {"relaxation_and_ground_state": ["The learned potential PET-MAD, first guess at the structure, which DFT may not use (10 atoms): 26 s on 4 vCPUs (Intel Xeon).", "r²SCAN+rVV10 single point, 2 runs (10 atoms): 9 s (25 k-points, spin-polarised) and 15 s (169 k-points) on 4 vCPUs (Intel Xeon).", "r²SCAN+rVV10 relaxation (10 atoms, 25 k-points, 4 steps): 13 s on 4 vCPUs (Intel Xeon).", "r²SCAN+rVV10 single point with band energies, 2 runs (10 atoms, 25 k-points): 10 s (bands at 8 k-points) and 16 s (bands at 35 k-points) on 4 vCPUs (Intel Xeon).", "Together these used 5.9 vCPU-minutes."]}}